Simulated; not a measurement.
{"formula": "YFe8Al4", "space_group": "I4/mmm", "property": "optical response and colour of a metal", "method": {"name": "r²SCAN", "program": "dft", "known_error": "In our tests on 21 metals, its reflectance near 633 nm missed the measured one by 4 percentage points in the median, but by 19 to 28 in copper, TiN and AuAl₂, and in an earlier test by 38 in VN."}, "notes": ["The spectrum is that of independent particles, without local fields or spin–orbit coupling. The free electrons' damping isn't calculated, but taken as 0.1 eV. The transitions between bands are smeared by 0.1 eV, and their lifetimes, which would smooth peaks and dips, are left out.", "A reflectance is a flat surface's at normal incidence, and the colour is that of its mirror reflection in daylight. They and ε are means over polarisations. The film is free-standing and has that mean ε, and the sunlight is AM1.5G. The sphere is far smaller than the wavelength, and a value for a range is a mean over photon energy.", "These are the figures of the magnetic order that is given, and can change much with that order. The plasma energy and colour can be far off if the moments are false.", "The lowest plasmon is taken as the first energy at which ε₁ rises through zero with an ε₂ under 2, or under 5 if that zero is sharp. The strongest peak of energy loss can lie far higher. Over 8 eV ε₁ often grazes zero, so the plasmon can be many eV wide, and another zero could have counted. Its energy hasn't been tested against measurement.", "The remaining notes are on the crystal's structure and ground state.", "r²SCAN puts the magnetic metals Cr, Fe and Co too low in energy beside many of their compounds, so one that has been made can seem unstable, most of all where that element is among its competing phases.", "r²SCAN can give a metal moments that are too large, or that the real one lacks, and can choose the wrong order."], "structure": {"cell": {"a": 8.56, "c": 4.972}, "sites": [["Y", "2a", 0, 0, 0], ["Fe", "8f", 0.25, 0.25, 0.25], ["Fe", "8j", 0.2773, 0.5, 0], ["Al", "8i", 0.3471, 0, 0]], "relaxed_in": "r²SCAN", "starting_structure": "a calculated one from the Materials Project"}, "values": {"unscreened_plasma_energy_of_free_electrons_eV": 3.49, "least_unscreened_plasma_energy_over_polarisations_eV": 3.14, "polarisation_of_plasmon_and_onset": "across c", "lowest_plasmon_eV": 16.6, "interband_onset_eV": null, "reflectance_percent": {"450 nm": 52, "550 nm": 59, "633 nm": 64, "650 nm": 65}, "permittivity_at_633_nm": {"ε1": -9.5, "ε2": 19}, "interband_ε2": {"0.5 eV": 88, "0.75 eV": 63, "1 eV": 52, "1.25 eV": 42, "1.5 eV": 32, "2 eV": 18, "3 eV": 11, "5 eV": 6.9}, "plasmonic_quality_−ε1/ε2_at_633_nm": 0.51, "colour_CIELAB": {"L*": 82, "a*": 1, "b*": 6, "C*": 6}, "sunlight_absorbed_by_an_opaque_piece_percent": 35, "daylight_through_a_10_nm_film_percent": 26, "width_of_hyperbolic_range_eV": 0.0, "absorption_of_a_small_sphere_in_water_um2_per_um3": {"400 to 700 nm": 18, "700 to 1350 nm": 3.8}, "mean_interband_ε2_from_800_to_2500_nm": 53}, "ground_state": {"method": "r²SCAN", "program": "dft", "energy_above_hull_meV_per_atom": 80, "magnetic_order": "ferromagnetic"}, "notes_on_the_results": {"notes": ["The free electrons' plasma energy is 3.49 eV (3.6 across c and 3.1 along c). The plasmon is given for light polarised across c, where the crystal conducts best. With the transitions between bands, the lowest plasmon lies at 16.60 eV, where that polarisation's ε₁ rises through zero and ε₂, with the free electrons' part, is 0.70.", "For light polarised across c, the ε₂ of the transitions between bands is already over 1 at 0.3 eV, the lowest energy that is looked at, so no onset is given. A clear window, in which it stays under 1 just above the plasmon, is looked for only where the plasmon lies under 5 eV.", "At 633 nm, depending on the polarisation, it reflects 63% across c and 66% along c, a contrast of 2 points by the unrounded values.", "The absorption of a small sphere of it in water has no strong, clear peak between 0.5 and 5 eV, but rises to 70 μm² per μm³ by 5 eV. The sphere's plasmon needs ε₁ near −3.5 and a small ε₂.", "From 0.41 eV to 0.81 eV, ε₁ is negative for one polarisation and positive for another, and that is the widest of several such stretches. But to count as hyperbolic it has to be larger in size than ε₂ in both, and no such range is 0.05 eV wide. Within that stretch it comes nearest at 0.50 eV, where ε is −33 + 102i across c and 12 + 87i along c."]}, "run_times": {"this_property": ["r²SCAN single point with independent-particle optics (13 atoms, 500 k-points, 250-point k-mesh for the optics, 189 bands, k·p interpolation between the k-points, spin-polarised): 90 s on 16 vCPUs (AMD EPYC)."]}}